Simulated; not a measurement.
{"title": "A matched pair for the selective deposition of HfO₂: HfCp₂Cl₂, with no inhibitor, on H-terminated Si and on SiO₂", "precursor": "HfCp₂Cl₂ [dichlorobis(cyclopentadienyl)hafnium]", "series": ["Selective deposition: HfCp₂Cl₂ [dichlorobis(cyclopentadienyl)hafnium], with no inhibitor, on two surfaces. The first is each member in turn, and the second is amorphous SiO₂ with 4.1 OH per nm²", "Selective deposition: each precursor, with no inhibitor, on two surfaces. The first is Si(100)-(2×1), with one H on each dimer atom, and the second is amorphous SiO₂ with 4.1 OH per nm²"], "method": "Plane-wave PAW DFT, on periodic slabs. Learned potentials quenched any glass and proposed the poses and paths, and r²SCAN+rVV10 refined the lowest, so it gives the structures, bond lengths and charges. The other functionals' energies are single points on those structures, with hybrids only where the slab has a gap. A lower pose or path may exist, and only a few sorts of first reaction were searched.", "known_errors": "Such calculations failed our test of whether they predict a measured selectivity. A kinetic rule, which we fixed beforehand, turned their energies into a call of growth on one surface, on the other, or with no selectivity. It was right for 22 of 50 published cases (44%), where always saying “no selectivity” is right for 25. Of the 25 selective cases it got 6 and had 3 backwards, and it called 9 of the other 25 selective. Where all the functionals agreed it was right for 19 of 38. On 24 further cases it got 11, as does that same guess. This tests the slabs, the energies and that rule together, and says nothing of any one energy's accuracy. The simpler comparisons of rates that are given here weren't tested themselves, and neither they nor the methods' agreement should be read as a forecast of whether or where a film grows. Each surface is one small, ideal patch, which is taken to stay as it is. A rate is that of the most reactive site that was found, however scarce, so a face with few such sites can seem as reactive as one with many. Steps, grain boundaries, dirt, later reactions, the precursor's decomposition in the gas and the growth of nuclei are left out, so a ratio of first steps' rates isn't a film's selectivity. This method's transition states missed our check against measurements: r²SCAN+rVV10 put 18 of 19, mostly of small molecules on silicon and metals, lower against the gas than experiments do, and was off by 0.38 eV on average (76% of their mean size, or 3.7 decades in a rate at 250 °C), and rev-vdW-DF2 by 0.30 eV (59%). A second check judged r²SCAN+rVV10's mean errors by pass marks that we fixed beforehand. Its measurements are mostly of small molecules, and its desorptions mostly of weakly bound ones, near 200 K. The 55 free-energy barriers to desorption from metals were 22% off, mostly too high, which passes, but is no better than guessing one value for all (rev-vdW-DF2 was 30% off, mostly too low, and misses). Without Au and Ag r²SCAN+rVV10's error is 32%, which would miss. The 31 on bare oxides and graphite were 18% off, which passes (rev-vdW-DF2 was 29% off, and misses). The 20 prefactors of desorption were 1.5 decades off, mostly too high, which only just passes, but is no better than guessing one value for all. The 16 free-energy barriers to a first reaction on metals were 26% off, mostly too low, which misses (rev-vdW-DF2 was 26% off, mostly too low, and misses). The 14 free-energy barriers to a layer's decomposition on metals were 51% off, mostly too high, which misses, and is no better than guessing one value for all (rev-vdW-DF2 was 50% off, and misses). The worst was four times too high, in a perfect layer that left its fragments no free site, and 3 more layers gave no value. The 10 chances that a precursor reacts at a collision were 4.2 decades off, too high in 8, which misses, and is no better than guessing one value for all (rev-vdW-DF2 was 4.0 decades off, too high in 8, and misses). About half of those references are our estimates from the dose that saturates a face, whereas the calculation is for its best site. The 12 chances that H₂ or CH₄ reacts at a collision with a metal were 1.6 decades off, too high in 12, which passes (rev-vdW-DF2 was 1.0 decades off, too high in 10, and passes). The 43 full layers' densities were 27% off, which misses. On metals the outcome was right for 42 of 43 molecules that react on heating, and 18 of 27 that leave whole, which misses. Another 5 of its slowest cases hadn't ended. No rate was checked for a precursor of Mo, Ru or Hf, on a native oxide, or for any precursor on a layer. Our H-terminated Si(100) is taken to keep all its H, but a dimer's loss of H₂ costs only 2.2 eV on average in r²SCAN+rVV10. So a hot face has some bare dimers, whose reactions are left out, and can outweigh those that are given. The SiO₂ slab isn't in its lowest form. The values here count from the slab as it was prepared, unless they say otherwise.", "definitions": "Energies are electronic ones, in eV, with no zero-point term. A binding energy, a top and a reaction energy count from the surface and the molecule apart, and are negative where they lie lower. A reaction's top is its highest saddle, or what stands in for one, and its products may lie higher still. Its barrier is that top above the whole molecule's bound state, as it's given. No barrier was searched between that state and the gas or a path's start, so the desorption barrier is taken as the binding's size. A reaction's values are those of the site where its path was followed, and its product may lie lower at another. A table of the fastest reaction's rates takes each method's own fastest at each temperature. A star marks what is bound to the surface, and ·H a molecule or ligand that has taken up a hydrogen.", "rates": {"about": "Rates are by transition-state theory, from each named method's energies on r²SCAN+rVV10's structures, with a value for each temperature. The spread is the range of the methods' logarithms. rev-vdW-DF2 and optB88-vdW are close kin, so their agreement shows little. Gases are ideal, with their translation, rigid rotation, symmetry number and spin. Calculated vibrations are r²SCAN+rVV10's harmonic ones, of the whole molecule and of the surface's light atoms that it engages. A small imaginary one counts as real, and any under 50 cm⁻¹ is raised to that. Estimated vibrations come from a rule of ours, which turns a gas's rigid motions into soft vibrations and is fitted to calculated ones, so their prefactors are only typical ones. On 919 calculated states, most of them outside that fit, it misses the free energy's thermal part by 12% on average (about 13-fold in a rate at 280 °C), and by far more with bulky ligands, so it's shifted to match a like calculated state where there is one. Every site is taken to cover 0.2 nm², to match the calculated one, to ignore its neighbours and to trap each molecule that strikes it while it's empty. Desorption follows from that by detailed balance. “At once” marks a constant over kT/h, about 10¹³ s⁻¹, where this theory fails and no spread is given. A reaction's rate is how fast an unreacted site is converted for good, if that were its only reaction. A product can fall back until its by-product leaves, or until a further step uses it up, which is assumed to take a second. Only the time that a site spends unreacted is counted, so a rate can exceed that step's. The rate includes the wait for a molecule, so it can't exceed the collisions, and methods that all reach that limit may still differ on the barrier. Tunnelling, other conformers and a weakly bound molecule's free gliding are left out, so the spread isn't the whole error. These are single steps on an ideal face, and not rates of growth.", "celsius": [150, 250, 350], "pressures_Pa": {"precursor": 10}}, "surfaces": {"H-terminated Si": {"is": "Si(100)-(2×1), with one H on each dimer atom", "note": "This is the flat monohydride, whereas a wafer that was last cleaned in HF is rougher and richer in H.", "slab's_band_edges_from_the_vacuum_eV": {"r²SCAN+rVV10": {"highest_filled": -5.24, "lowest_empty": -3.56}, "HSE06-D3(BJ)": {"highest_filled": -5.49, "lowest_empty": -3.37}}}, "SiO₂": {"is": "amorphous SiO₂ with 4.1 OH per nm²", "note": "This is one patch of 1.5 nm² of one glass, whose sites differ from each other and from other patches'. It has strained small rings, and hollows about 5 Å deep.", "its_form_here": "These are the values of another form of the surface, 0.02 eV below the prepared one in r²SCAN+rVV10, to which it relaxed once a molecule was taken off.", "slab's_band_edges_from_the_vacuum_eV": {"r²SCAN+rVV10": {"highest_filled": -7.93, "lowest_empty": -1.73}, "HSE06-D3(BJ)": {"highest_filled": -8.87, "lowest_empty": -1.55}}}}, "precursor_on_the_clean_surfaces": {"H-terminated Si": {"cell": "1.18 nm², 80 atoms before the gas, 2×2 k-points and 510 eV", "whole_molecule": {"held_by": "no bond or hydrogen bond, going by distances", "shortest_distances_Å": {"its Hf to the face's H": 3.34}, "binding_energy_eV": {"r²SCAN+rVV10": -0.55, "rev-vdW-DF2": -0.53, "optB88-vdW": -0.73, "HSE06-D3(BJ)": -0.75, "ωB97M-V": -0.73, "spread": "0.22 eV (40%)"}, "vibrations": "calculated", "desorption": {"log10_rate_constant_per_second": {"r²SCAN+rVV10": [12.2, "at once", "at once"], "rev-vdW-DF2": [12.4, "at once", "at once"], "optB88-vdW": [10.0, 11.5, 12.4], "HSE06-D3(BJ)": [9.9, 11.4, 12.3], "ωB97M-V": [10.0, 11.5, 12.4], "spread": [2.5, null, null]}}}, "fastest_reaction_by_r²SCAN+rVV10_at_250_C": {"equation": "Si–H* + HfCp₂Cl₂ → Si–Cl* + HfH(C₅H₅)₂Cl", "sort": "a swap of its Cl for the hydrogen of the face's Si–H", "lengths_at_its_top_Å": {"Si–H, parting": 1.83, "Si–Cl, forming": 2.23, "Hf–H, forming": 1.95}, "barrier_eV": {"r²SCAN+rVV10": 1.36, "rev-vdW-DF2": 1.27, "optB88-vdW": 1.31, "HSE06-D3(BJ)": 1.32, "ωB97M-V": 1.43, "spread": "0.16 eV (12%)"}, "top_eV": {"r²SCAN+rVV10": 0.81, "rev-vdW-DF2": 0.74, "optB88-vdW": 0.57, "HSE06-D3(BJ)": 0.57, "ωB97M-V": 0.7, "spread": "0.24 eV (30%)"}, "reaction_energy_with_the_by_product_in_the_gas_eV": {"r²SCAN+rVV10": 0.8, "rev-vdW-DF2": 0.73, "optB88-vdW": 0.73, "HSE06-D3(BJ)": 0.72, "ωB97M-V": 0.76, "spread": "0.08 eV (10%)"}, "desorption_barrier_of_the_by_product_eV": {"r²SCAN+rVV10": 0.46, "rev-vdW-DF2": 0.45, "optB88-vdW": 0.63, "HSE06-D3(BJ)": 0.62, "ωB97M-V": 0.6, "spread": "0.18 eV (39%)"}, "vibrations": "calculated", "log10_prefactor_per_second_at_250_C": 12.1}, "log10_rate_of_the_fastest_reaction_per_site_per_second": {"r²SCAN+rVV10": [-11.8, -9.8, -8.5], "rev-vdW-DF2": [-10.9, -9.1, -7.9], "optB88-vdW": [-8.9, -7.5, -6.6], "HSE06-D3(BJ)": [-8.9, -7.5, -6.5], "ωB97M-V": [-10.4, -8.7, -7.5], "spread": [2.9, 2.3, 2.0]}, "other_reactions": [{"equation": "Si–H* + HfCp₂Cl₂ → Si–Hf(C₅H₅)Cl₂* + CpH", "r²SCAN+rVV10": {"top_eV": 1.62, "reaction_energy_with_the_by_product_in_the_gas_eV": 0.96}}, {"equation": "HfCp₂Cl₂ → Hf(C₅H₅)₂Cl* + Cl*, opening one of the face's Si–Si bonds", "doubts": ["Some of these results are doubtful; see the notes after them."], "r²SCAN+rVV10": {"top_eV": 1.67, "reaction_energy_eV": 0.21}, "notes_on_the_results": {"doubts": ["Its saddle is very loose, or another motion's.", "A path with a saddle 0.21 eV lower was passed over, for its poorer product or its other stages."]}}]}, "SiO₂": {"cell": "1.45 nm², 101 atoms before the gas, 1×1 k-points and 540 eV", "whole_molecule": {"held_by": "1 hydrogen bond between its Cl and the face's H", "shortest_distances_Å": {"its Cl to the face's H": 2.09}, "bader_charge_of_the_bound_molecule_e": 0.07, "binding_energy_eV": {"r²SCAN+rVV10": -1.31, "rev-vdW-DF2": -1.22, "optB88-vdW": -1.56, "HSE06-D3(BJ)": -1.51, "ωB97M-V": -1.39, "spread": "0.34 eV (26%)"}, "vibrations": "calculated", "desorption": {"log10_prefactor_per_second_at_250_C": 18.4, "log10_rate_constant_per_second": {"r²SCAN+rVV10": [4.0, 6.7, 8.6], "rev-vdW-DF2": [5.1, 7.6, 9.3], "optB88-vdW": [1.0, 4.3, 6.6], "HSE06-D3(BJ)": [1.6, 4.8, 7.0], "ωB97M-V": [3.0, 6.0, 7.9], "spread": [4.1, 3.3, 2.7]}}}, "fastest_reaction_by_r²SCAN+rVV10_at_250_C": {"equation": "O–H* + HfCp₂Cl₂ → O–Hf(C₅H₅)₂Cl* + HCl", "sort": "exchange of its Cl with the face's O–H", "lengths_at_its_top_Å": {"O–H, parting": 1.08, "H–Cl, forming": 1.72, "Hf–O, forming": 2.19}, "barrier_eV": {"r²SCAN+rVV10": 0.87, "rev-vdW-DF2": 0.93, "optB88-vdW": 1.03, "HSE06-D3(BJ)": 1.04, "ωB97M-V": 0.96, "spread": "0.17 eV (20%)"}, "top_eV": {"r²SCAN+rVV10": -0.45, "rev-vdW-DF2": -0.29, "optB88-vdW": -0.53, "HSE06-D3(BJ)": -0.47, "ωB97M-V": -0.43, "spread": "0.24 eV (53%)"}, "reaction_energy_with_the_by_product_in_the_gas_eV": {"r²SCAN+rVV10": -0.23, "rev-vdW-DF2": -0.16, "optB88-vdW": -0.34, "HSE06-D3(BJ)": -0.26, "ωB97M-V": -0.26, "spread": "0.18 eV (78%)"}, "desorption_barrier_of_the_by_product_eV": {"r²SCAN+rVV10": 0.3, "rev-vdW-DF2": 0.26, "optB88-vdW": 0.33, "HSE06-D3(BJ)": 0.27, "ωB97M-V": 0.26, "spread": "0.07 eV (23%)"}, "vibrations": "calculated", "log10_prefactor_per_second_at_250_C": 11.3, "notes_on_the_results": {"doubts": ["A path with a saddle 0.41 eV lower was passed over, for its poorer product or its other stages."]}}, "log10_rate_of_the_fastest_reaction_per_site_per_second": {"r²SCAN+rVV10": [1.7, 1.1, 0.4], "rev-vdW-DF2": [0.2, -0.4, -0.9], "optB88-vdW": [0.0, 1.7, 1.1], "HSE06-D3(BJ)": [-0.2, 1.2, 0.5], "ωB97M-V": [0.8, 0.9, 0.3], "spread": [1.9, 2.1, 2.0]}, "other_reactions": [{"equation": "O–H* + HfCp₂Cl₂ → O–Hf(C₅H₅)Cl₂* + CpH", "r²SCAN+rVV10": {"top_eV": 0.07, "reaction_energy_with_the_by_product_in_the_gas_eV": -0.76}, "notes_on_the_results": {"doubts": ["A neighbouring proton served, and at the path's end its group hasn't got the reacting group's own in return."]}}]}}, "comparison": {"about": "These are calculated steps on ideal slabs, and no forecast of whether or where a film grows, even where the methods agree. A rule that we built on such steps called 22 of 50 published cases of selective deposition rightly (44%), where always saying “no selectivity” gets 25. What follows comes from the same states as the rates above. The precursor's uptake is how often an empty site gains it for at least a second. Where the bound molecule stays that long, every collision is assumed to count, less any that a calculated saddle before that state turns back. Otherwise it's the collisions times the chance of its likeliest reaction that leaves its central atom there. It has a range where a product can fall back or carry that atom off, or where the whole molecule, if it ignored its neighbours, would fill most sites but leaves within a second, as the further step that uses that state up takes a second or no time. Where r²SCAN+rVV10 has a by-product leave within that second, its calculated exit is the further step, and gives no range.", "log10_of_the_precursor's_uptake_on_H-terminated Si_over_that_on_SiO₂": {"r²SCAN+rVV10": ["-25.5 to -13.8", "-18.7 to -10.9", "-15.4 to -8.9"], "rev-vdW-DF2": ["-19.9 to -11.2", "-15.8 to -8.7", "-13.0 to -7.0"], "optB88-vdW": ["-22.4 to -12.0", "-17.0 to -9.4", "-14.0 to -7.6"], "HSE06-D3(BJ)": ["-22.3 to -11.2", "-16.3 to -8.8", "-13.4 to -7.1"], "ωB97M-V": ["-26.5 to -12.3", "-19.3 to -9.6", "-16.0 to -7.8"], "spread": [6.6, 3.5, 3.0]}, "at_250_C": "By r²SCAN+rVV10, on H-terminated Si the precursor is taken up by reacting (Si–H* + HfCp₂Cl₂ → Si–Hf(C₅H₅)Cl₂* + CpH), at under 10^-10 s⁻¹, or at about 10^-10 s⁻¹ if the product of another path (Si–H* + HfCp₂Cl₂ → Si–Cl* + HfH(C₅H₅)₂Cl), which can fall back or desorb, is used up at once. On SiO₂ the precursor is taken up by reacting (O–H* + HfCp₂Cl₂ → O–Hf(C₅H₅)₂Cl* + HCl), at about 10^1 s⁻¹. On SiO₂ that reaction may have an easier way than the one that is given, so the rate may be too low. Its calculated uptake is at least tenfold faster on SiO₂ by all 5 methods."}, "run_times": {"about": "Measured hours of all the calculations that this pair draws on, most of which other records share. A card is a GPU.", "programs": ["dft", "dft", "PET-MAD-S 1.6.0", "dft-python", "simple-dftd3 1.7"], "r²SCAN+rVV10": {"core_hours": 343.83, "card_hours": 0.24}, "rev-vdW-DF2": {"core_hours": 13.82}, "optB88-vdW": {"core_hours": 9.4}, "HSE06-D3(BJ)": {"core_hours": 26.96, "card_hours": 0.06}, "ωB97M-V": {"core_hours": 156.31, "card_hours": 0.15}, "searches, and other runs": {"core_hours": 220.15, "card_hours": 0.17}}}